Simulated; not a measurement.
{"formula": "Ba3Fe2WO9", "space_group": "P6_3mc", "property": "surface energy and band edges", "of": {"face": "(0 0 0 1)", "terminations": ["half a plane of Fe, with BaO3 at 1.35 Å beneath it as cut", "half a plane of Fe, with 3 O at 1.01 Å beneath it as cut"]}, "method": {"name": "r²SCAN+U (U = 2.5 eV on Fe and 3 eV on W) on a slab", "program": "dft"}, "notes": ["The cut leaves half of one plane on each side, and a face that ends in a whole plane can have very different values.", "The cut breaks 20.8 Ba–O (2.92 to 3.09 Å) and 10.4 Fe–O (1.94 to 2.18 Å) bonds per nm², for the two new faces together.", "The slab's two sides differ, so its energy and stress are their means, and any pair of numbers is in the order of the terminations.", "With a U, the d or f electrons at a face may have several states, and no other was sought.", "The slab is bare and stoichiometric. A learned potential (PET-OMat) chose its cut.", "The values leave out spin–orbit coupling.", "The remaining notes are on the crystal's structure and ground state.", "In our tests on oxides, the gap in r²SCAN with a U missed measured ones by 0.5 eV on average, and was about as often too wide as too narrow.", "r²SCAN+U can choose the wrong magnetic order, or give one to a crystal that really has none."], "caution": "Some of these results are doubtful; see the notes after them.", "structure": {"cell": {"a": 5.778, "c": 14.167}, "sites": [["Ba", "2a", 0, 0, 0], ["Ba", "2b", "1/3", "2/3", 0.147], ["Ba", "2b", "1/3", "2/3", 0.8361], ["Fe", "2a", 0, 0, 0.2389], ["Fe", "2b", "1/3", "2/3", 0.6036], ["W", "2b", "1/3", "2/3", 0.4048], ["O", "6c", 0.1652, 0.8348, 0.6677], ["O", "6c", 0.1724, 0.8276, 0.3333], ["O", "6c", 0.484, 0.516, 0.4922]], "relaxed_in": "r²SCAN+U (U = 2.5 eV on Fe and 3 eV on W)", "starting_structure": "a calculated one from the Materials Project", "slab": {"atoms": 120, "thickness_A": 28.3, "surface_cell": {"a": 5.78, "b": 10.01, "gamma": 90.0}}}, "values": {"mean_surface_energy_J_per_m2": null, "ionisation_energy_eV": null, "electron_affinity_eV": null}, "ground_state": {"method": "r²SCAN+U", "program": "dft", "energy_above_hull_meV_per_atom": 0, "magnetic_order": "antiferromagnetic"}, "notes_on_the_results": {"notes": ["As cut, the slab has an electric field inside, from a polar cut or from charge that passes between its sides, and it wasn't relaxed. Another termination of this face needn't have one. Such a field tilts a slab's levels, and makes its energy depend on its thickness. So its figures are unreliable, and none is given as a value."], "on_the_method": {"known_error": "None applies, since it gives no value."}}, "run_times": {"this_property": ["The learned potential PET-OMat, first guess at the structure, which DFT may not use (30 atoms): 8 s on 4 vCPUs (Intel Xeon).", "The learned potential PET-OMat, screening and relaxations of candidate slabs, 5 runs: from 1.7 min (at most 96 atoms, 1 face) to 11 min (at most 200 atoms, 9 faces) on 16 vCPUs, summing to 21 min.", "r²SCAN+U relaxation in a fixed cell (90 atoms, 6 k-points, spin-polarised, cell with vacuum, 7 steps): 10 s on one H100 GPU.", "r²SCAN+U relaxation in a fixed cell (90 atoms, 9 k-points, spin-polarised, cell with vacuum, 9 steps): 8.3 min on 16 vCPUs (AMD EPYC).", "r²SCAN+U single point, 2 runs (90 atoms, spin-polarised, cell with vacuum): 2.2 min (8 k-points) and 3.2 min (10 k-points) on 16 vCPUs (Intel Xeon).", "r²SCAN+U single point, 3 runs (30 atoms, spin-polarised): from 1.9 min (40 k-points) to 4.2 min (80 k-points) on 4 vCPUs (Intel Xeon 6975P-C), summing to 8.4 min.", "r²SCAN+U relaxation in a fixed cell, 4 runs (spin-polarised, cell with vacuum): from 2.6 min (90 atoms, 3 k-points, 7 steps) to 17 min (150 atoms, 8 k-points, 8 steps) on 16 vCPUs, summing to 31 min.", "r²SCAN+U single point, 21 runs (spin-polarised): from 37 s (60 atoms, 16 k-points) to 19 min (150 atoms, 8 k-points, cell with vacuum) on 16 vCPUs, summing to 1.8 h.", "r²SCAN+U single point (30 atoms, 32 k-points, spin-polarised): 32 s on 4 vCPUs (Intel Xeon).", "r²SCAN+U single point, 5 runs (spin-polarised, cell with vacuum): from 18 min to 39 min (both of those: 150 atoms, 40 k-points) on 32 vCPUs, summing to 2.3 h.", "r²SCAN+U single point with band energies, 3 runs (bands at 18 k-points, spin-polarised, cell with vacuum): from 7.4 min (120 atoms, 8 k-points) to 15 min (150 atoms, 10 k-points) on 16 vCPUs (AMD EPYC), summing to 35 min.", "r²SCAN+U single point with band energies (30 atoms, 32 k-points, bands at 1 k-point, spin-polarised): 33 s on 4 vCPUs (Intel Xeon).", "HSE06 single point, 4 runs (spin-polarised): from 82 s (30 atoms, 32 k-points) to 22 min (90 atoms, 9 k-points, cell with vacuum) on 16 vCPUs (AMD EPYC), summing to 37 min.", "Together these used 140 vCPU-hours and 10 s of an H100.", "These runs were for 7 cuts of its faces together."]}}